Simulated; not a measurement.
{"formula": "TaPt2Zn", "space_group": "P4/mmm", "property": "plasma frequency and Fermi velocity", "method": {"name": "r²SCAN", "program": "The DFT code and BoltzTraP2 26.3.1", "known_error": "In our tests on 28 metals, its plasma frequencies missed the measured ones by 13% in the median and were mostly too high, most of all in the magnets Fe and FeSn, at 1.7 and 2.6 times the measured."}, "notes": ["BoltzTraP2 interpolated the bands from 288 irreducible k-points. The sums over the Fermi surface are at 300 K, without spin–orbit coupling. The plasma frequency is Drude's, unscreened. All electrons are taken to have one mean free path λ, which isn't calculated. Correlations that make electrons heavier are left out."], "values": {"plasma_frequency_eV": 5.89, "rms_fermi_velocity_1e5_m_per_s": 7.97, "resistivity_times_mean_free_path_1e-16_ohm_m2": 11.9, "lowest_plasma_frequency_eV": 5.75, "highest_plasma_frequency_eV": 6.15, "resistivity_times_mean_free_path_along_best_axis_1e-16_ohm_m2": 11.8, "resistivity_times_mean_free_path_along_worst_axis_1e-16_ohm_m2": 11.9}, "structure": {"cell": {"a": 2.84, "c": 7.516}, "sites": [["Ta", "1a", 0, 0, 0], ["Pt", "2h", 0.5, 0.5, 0.261], ["Zn", "1b", 0, 0, 0.5]], "relaxed_in": "r²SCAN", "starting_structure": "a calculated one from the Alexandria database"}, "ground_state": {"method": "r²SCAN", "program": "dft", "energy_above_hull_meV_per_atom": 0, "magnetic_order": "none"}, "notes_on_the_results": {"notes": ["The plasma frequency is 5.75 eV in the ab plane and 6.15 along c, with a root mean square of 5.89. On their own k-mesh, these sums have 0.32 states per eV and atom at the Fermi level.", "The resistivity times λ is 11.9 × 10⁻¹⁶ Ω m² in the ab plane and 11.8 along c, with a harmonic mean of 11.9."]}, "run_times": {"this_property": ["r²SCAN single point with band energies, 3 runs (4 atoms, 726 k-points): from 10 s (bands at 126 k-points) to 13 s (bands at 320 k-points) on 4 vCPUs (AMD EPYC), summing to 36 s.", "BoltzTraP2, band interpolation and Boltzmann transport, 2 runs (4 atoms, 6 bands): 13 s (126 irreducible k-points) and 13 s (288 irreducible k-points) on 4 vCPUs (AMD EPYC).", "Together these used 4.1 vCPU-minutes."]}}